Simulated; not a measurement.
{"formula": "FeRh2Se4", "space_group": "C2/m", "property": "electric field gradients and quadrupole couplings", "method": {"name": "r²SCAN", "program": "dft", "known_error": "In our tests on 74 crystals, none a known magnet or with a U, 83 quadrupole couplings lay typically 10% from the measured ones, but small ones can be far off, and in four salts with nearly degenerate d orbitals Fe's Mössbauer splittings were mostly 1.6 to 3 times too large."}, "notes": ["The gradients are for atoms at rest. Vzz is the tensor's principal value of largest size. A site's number counts its element's sites in the structure's order.", "The gradients are those of the magnetic state, whose order, uneven filling of the orbitals or slight distortion can give a site a gradient or an asymmetry that the structure's symmetry forbids. Where it makes a site's atoms differ, the largest is given.", "The remaining notes are on the crystal's structure and ground state.", "A non-collinear magnetic order, of which none was calculated, may be lower.", "r²SCAN's large moments can open a gap in a chalcogenide or pnictide of Fe, Co or Ni that is really a metal, as FeSe is, though a real gap may also be over twice as wide.", "r²SCAN can choose the wrong magnetic order, or give one to a crystal that really has none."], "caution": "Some of these results are doubtful; see the notes after them.", "values": {"sites": {"Fe": {"Vzz_1e21_V_per_m2": 13.6, "asymmetry": 0.12, "Vzz_axis": "at 83° to its shortest bond (to Se)"}, "Rh": {"Vzz_1e21_V_per_m2": 2.97, "asymmetry": 0.13}, "Se1": {"Vzz_1e21_V_per_m2": -4.47, "asymmetry": 0.61}, "Se2": {"Vzz_1e21_V_per_m2": 4.77, "asymmetry": 0.88}}}, "structure": {"cell": {"a": 12.927, "b": 3.718, "c": 6.472, "beta": 120.74}, "sites": [["Fe", "2a", 0, 0, 0], ["Rh", "4i", 0.2559, 0, 0.2649], ["Se", "4i", 0.1329, 0, 0.4599], ["Se", "4i", 0.3676, 0, 0.0354]], "relaxed_in": "r²SCAN", "starting_structure": "a calculated one from the Materials Project"}, "ground_state": {"method": "r²SCAN", "program": "dft", "energy_above_hull_meV_per_atom": 41, "magnetic_order": "antiferromagnetic"}, "notes_on_the_results": {"notes": ["By Löwdin's projections, Fe's d orbitals hold 6.52 electrons, and dxy + dx²−y² − (dxz + dyz)/2 − dz² is +0.66, with z along the axis of Vzz. These counts move charge from anions to cations, so they compare only between sites with like neighbours, and to about 0.03 electron. A positive imbalance makes Vzz more positive, but uneven p orbitals, which aren't counted, often outweigh it.", "Where the asymmetry is near 1, Vzz's sign and axis say little."]}, "run_times": {"this_property": ["r²SCAN single point with electric field gradients (14 atoms, 150 k-points, spin-polarised): 25 s on 16 vCPUs (AMD EPYC).", "r²SCAN single point (14 atoms, 150 k-points, spin-polarised): 25 s on 16 vCPUs (AMD EPYC).", "Together these used 13 vCPU-minutes."]}}